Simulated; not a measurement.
{"material": "amorphous Fe₅₁Co₃₄Zr₁₅", "nominal_atomic_percent": {"Co": 34.0, "Fe": 51.0, "Zr": 15.0}, "how_its_cells_were_made": "The learned potential PET-OMat-S 1.0 cooled 4 melts of about 100 atoms (starting temperature 1700 to 1800 K) at 13 to 14 K/ps, with its pressure corrected to DFT's, to 45% of their starting temperature, and then to 300 K in a few ps. VASP, in r²SCAN at one k-point, with collinear spin from a ferromagnetic start, then relaxed each glass's atoms and volume at 0 K. So fast a quench leaves more disorder than a real glass has, and the composition may really crystallise or unmix.", "cell": "Number 2 of 4. One cell's values scatter about the glass's.", "atoms_in_the_cell": {"Co": 34, "Fe": 51, "Zr": 15}, "structure": {"method": "A learned potential's quench, relaxed in r²SCAN by VASP.", "cubic_cell_side_angstrom": 10.952, "positions_angstrom": {"Co": [[3.05, 10.02, 1.31], [2.15, 2.63, 0.24], [9.33, 4.06, 10.89], [8.51, 6.33, 9.99], [8.19, 2.41, 9.61], [0.2, 2.12, 1.35], [7.9, 5.39, 1.23], [7.47, 8.87, 3.26], [9.37, 2.79, 7.09], [10.36, 9.52, 0.49], [7.58, 4.97, 6.41], [0.95, 4.59, 4.65], [5.96, 9.33, 0.65], [1.74, 9.1, 9.78], [4.07, 4.59, 10.14], [2.77, 8.18, 6.2], [6.73, 9.79, 5.2], [1.91, 4.59, 8.72], [5.83, 0.85, 1.06], [4.38, 10.19, 5.75], [9.42, 5.32, 5.11], [5.43, 8.41, 6.84], [6.93, 0.46, 10.04], [2.36, 5.47, 6.5], [1.82, 0.43, 8.4], [5.53, 4.71, 1.49], [8.65, 6.61, 3.1], [1.23, 2.33, 3.58], [3.28, 1.28, 4.61], [5.58, 9.0, 9.16], [10.25, 6.38, 0.93], [5.42, 2.36, 9.5], [3.73, 6.23, 1.07], [0.65, 8.84, 4.35]], "Fe": [[10.64, 0.8, 6.95], [3.43, 9.52, 8.02], [3.76, 8.35, 10.65], [9.91, 8.66, 2.64], [8.06, 9.1, 6.88], [7.19, 4.77, 3.51], [5.77, 1.18, 5.37], [4.3, 8.16, 2.13], [8.29, 7.89, 1.03], [2.78, 1.24, 2.1], [4.89, 5.53, 3.63], [9.4, 6.8, 7.45], [4.76, 6.11, 6.03], [0.04, 6.53, 3.36], [5.7, 3.95, 5.52], [8.03, 10.42, 1.5], [6.16, 10.67, 7.59], [0.51, 0.42, 4.68], [10.72, 10.53, 9.32], [10.85, 4.68, 6.98], [4.5, 2.76, 0.61], [4.05, 1.17, 7.23], [9.33, 10.17, 4.38], [7.89, 2.83, 4.71], [3.34, 4.04, 4.87], [6.73, 4.12, 10.39], [2.15, 10.62, 6.19], [9.46, 0.82, 0.02], [1.15, 6.89, 8.06], [0.47, 6.79, 5.76], [10.33, 2.72, 5.06], [10.64, 5.45, 9.35], [4.03, 3.88, 7.39], [1.32, 0.34, 0.05], [7.0, 7.01, 7.94], [2.69, 9.75, 3.82], [0.54, 10.73, 2.34], [9.63, 1.32, 3.08], [4.96, 8.16, 4.49], [0.64, 4.46, 0.33], [8.55, 4.54, 8.51], [9.31, 7.84, 5.04], [1.92, 6.3, 10.44], [8.29, 0.67, 5.92], [10.64, 7.82, 9.85], [7.41, 0.72, 3.57], [5.92, 4.93, 8.27], [8.72, 0.5, 8.32], [7.03, 6.95, 5.2], [2.99, 2.5, 9.13], [6.35, 6.98, 2.47]], "Zr": [[5.12, 2.7, 3.21], [5.12, 10.51, 3.08], [0.0, 2.5, 9.27], [1.73, 2.58, 6.49], [2.43, 4.33, 2.2], [8.2, 9.14, 9.62], [1.44, 8.07, 1.46], [6.79, 2.44, 7.46], [3.84, 6.73, 8.44], [4.07, 0.17, 10.13], [7.63, 2.5, 1.43], [10.0, 4.15, 2.69], [0.01, 9.17, 7.08], [2.65, 6.79, 4.06], [6.04, 6.77, 10.67]]}}, "density": {"method": "The volume that VASP's r²SCAN gave after the learned potential's quench.", "known_error": "Against 31 measured amorphous metals it was 3% high on average, and its root-mean-square error in a change was 9%.", "g_per_cm3": 7.86}}